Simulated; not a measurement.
{"formula": "La3Ni2Al3", "space_group": "Cmcm", "property": "orbital make-up of the electronic states", "method": {"name": "r²SCAN, with Löwdin's projections of the states", "program": "our DFT code", "known_error": "In our tests on 61 crystals, our DFT code and VASP agreed within 0.05 eV on a centre and 1 point on a share nine times in ten, but another choice of orbitals often changes a share by 10 to 60% of itself, and typically moves a centre by 0.1 eV, or by 0.3 for an early metal's d and 0.7 for a metal's p."}, "notes": ["Our DFT code projects the states on free atoms' orbitals, made orthogonal by Löwdin's method, and our own script averages over energy, so counts and shares are approximate.", "A shell's centre is the mean energy of the middle 80% of its filled states, over all its element's atoms, and its marks are the means around their 10% and 90% points. Its count includes its share of the bonds, so a formally empty shell has one too.", "Energies are from the Fermi level, and states are counted down to −12 eV, or −17 for La 5d and Al 3p. A shell may have gaps between its marks, so its centre is a mean and needn't be a level. Weight in a distant band can pull a mark far out, and the centre too.", "Densities of states are of both spins, and are converged to about 5%, except beside narrow peaks and in dips. Those at the Fermi level are averaged over about 0.1 eV, so beside a steep edge they take in its tail.", "The rest of the states lies in shells that aren't named, such as most elements' outer s, or in no orbital, as between the atoms. Most metals' empty p shells aren't projected on, so their neighbours' counts and shares take in part of that weight.", "The d shell of La is wide enough to take in part of the neighbours' states, so its weight in the filled states and at the Fermi level can be too high.", "The f shell of La is empty in the free atom, so its count is mixed in from other states, and its weight in the filled states and at the Fermi level depends much on the projection."], "values": {"filled_shells": {"La 5d": {"electrons_per_atom": 2.3, "centre_eV": -1.85, "lower_mark_eV": -4.9, "upper_mark_eV": -0.3}, "La 4f": {"electrons_per_atom": 0.2, "centre_eV": -1.25, "lower_mark_eV": -3.3, "upper_mark_eV": -0.2}, "Ni 3d": {"electrons_per_atom": 8.9, "centre_eV": -1.96, "lower_mark_eV": -2.7, "upper_mark_eV": -1.1}, "Al 3p": {"electrons_per_atom": 2.1, "centre_eV": -2.12, "lower_mark_eV": -5.2, "upper_mark_eV": -0.4}}, "states_at_the_fermi_level_per_eV_per_atom": 0.84, "mean_states_per_eV_per_atom_in_ranges_from_the_fermi_level": {"−1.5 to 0 eV": 0.8, "−0.3 to 0 eV": 0.79, "0 to 0.3 eV": 0.89, "0 to 1.5 eV": 0.81}, "shares_at_the_fermi_level_percent": {"La 5d": 46, "Al 3p": 25, "Ni 3d": 14, "La 4f": 5, "the rest": 10}, "states_at_the_fermi_level_per_eV_per_atom_of_its_element": {"La 5d": 1.03, "La 4f": 0.11, "Ni 3d": 0.46, "Al 3p": 0.57}}, "structure": {"cell": {"a": 4.235, "b": 11.049, "c": 15.468}, "sites": [["La", "4c", 0, 0.1585, 0.25], ["La", "8f", 0, 0.4525, 0.1056], ["Ni", "8f", 0, 0.2671, 0.6132], ["Al", "4c", 0, 0.8602, 0.25], ["Al", "8f", 0, 0.1812, 0.0331]], "relaxed_in": "r²SCAN", "starting_structure": "a calculated one from the Alexandria database"}, "ground_state": {"method": "r²SCAN", "program": "our DFT code", "energy_above_hull_meV_per_atom": 72, "magnetic_order": "none"}, "notes_on_the_results": {"notes": ["Within 1.5 eV of the Fermi level the density of states, per eV and atom and averaged over about 0.1 eV, is highest (1.02) at +0.55 eV. It stays above half of that from −2.93 to +1.08 eV, which reaches beyond those 1.5 eV. Within 1.5 eV of the Fermi level it is lowest (0.47) at +1.15 eV."]}, "run_times": {"this_property": ["Our DFT code, r²SCAN single point with density of states (16 atoms, 243 k-points, 1,445-point k-mesh for the density of states): 80 s on 16 vCPUs (AMD EPYC)."]}}